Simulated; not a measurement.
{"subject": "A step of wet etching: the Si–B bond of SiH₂(OH)–BH₃⁻, attacked in water by H₂O₂ with HF, as an oxidant, with 3 further water molecules", "context": "The cluster is a free molecule that stands for one site of boron-doped silicon, with no lattice to hold it. The etchant is met in mixtures of HF and H₂O₂. Clusters and etchants are crossed systematically, so this needn't be a workable etch, and one step's rate isn't a film's etch rate.", "cluster_smiles": "O[SiH2:1][BH3-:2]", "etchant_smiles": "[OH:3][OH:4].F", "numbered_atoms": "1 is the centre, 2 leaves it, and 3 or an atom like it attacks, and parts from 4. Protons on N, O, S and halogens are free to move, so the names are of the starting forms.", "total_charge": -1, "method": {"search": "A learned potential (OrbMol-v2), with a correction for the solvent that we fitted to DFT, searched at random for the complexes, intermediates and saddles, with protons passing directly or by way of the other molecules. It kept only paths on which the named etchant breaks the named bond, though a water may bind the centre too, and which leave the cluster's other bonds whole. So an attack by another of the molecules, on another bond or on a capping group may be faster. Most of that search ran on a quicker network that we taught to copy the potential, which then refined the lowest. A further search sought only a 1,2-shift, in which the oxidant's O binds one end of the bond, and the other end moves on to it as the oxidant splits. All structures are closed shells, so no path by way of radicals, or of the solid's own electrons and holes, was searched.", "structures_and_vibrations": "B3LYP-D4 in PySCF, in a C-PCM continuum of water with SMD's radii (but at least 2 Å for metals), then converged the lowest candidates, followed each saddle downhill to both its ends by relaxations in short steps, and gave the vibrations, by differences of its forces. Its basis is def2-SVP on H to F, and def2-TZVP on heavier atoms without the main groups' f functions, with diffuse functions on N, chalcogens and halogens. Every structure, vibration and energy here is from DFT or beyond. ", "energies": "Final energies are single points by PySCF, in the def2-TZVPD basis with density fitting, in SMD's continuum of water at 25 °C, with SMD18's radii for Br and I and at least 2 Å for each metal. Elements past Kr have def2's scalar-relativistic core potentials, and there is no other relativity, no spin–orbit coupling and no counterpoise correction. The second continuum is C-PCM, with 1.2 times the van der Waals radii (1.32 Å for H, and at least 2.4 Å for metals) and no surface tensions. The values in a vacuum are on the same structures. There most ions with two or more negative charges don't bind their last electrons, which only the basis holds in. CCSD(T) is a composite estimate of its basis limit in a vacuum, with ωB97M-V's solvation energy added: Hartree–Fock in quadruple zeta, MP2's correlation extrapolated from triple and quadruple zeta (both by PySCF), and Psi4's DLPNO-CCSD(T) less its local MP2 in triple zeta, with its normal cut-offs, but for a tight one on pairs and looser ones on triples. The bases are jun-cc-pV(n+d)Z for H, B to F and Al to Cl, cc-pwCVnZ for the d block, and aug-cc-pwCVnZ less its highest diffuse shell for the heavier p block, with core potentials from Cu on. The d block's outer cores and the heavier p block's d shells are correlated, and other cores are frozen. On 14 small reactions of ours, the local approximation was 0.014 eV (0.6% of their mean size) from canonical CCSD(T) on average, and at most 0.04 eV (3%), and bound every complex a little too weakly.", "charges_and_bond_orders": "Charges, Wiberg's bond orders (both in intrinsic atomic orbitals) and frontier levels are ωB97M-V's in SMD. Atoms are numbered by their lines in that point's own structure, and angles are in degrees.", "free_energies": "A free energy adds to each method's energy the zero-point and thermal terms of a rigid rotor and harmonic oscillator, with Grimme's free-rotor entropy for soft modes, at 1 mol/L. Each state is the lowest arrangement that was found for it, with no symmetry number or entropy of conformers, so values are for one bond. Changes of conformer and of hydrogen bonds, the moves of protons away from an intermediate's centre or within the reactants' and products' complexes, and a metal's uptake of water are all taken to be fast.", "barriers_and_rates": "The barrier is the largest rise in free energy along the path, from the separate reactants, their complex, or any intermediate that is reached before that rise's top. B3LYP-D4, with estimated thermal terms, judges which minima off the path are so reached. But where such a minimum seemed deep enough to raise the barrier, and its way in lay within about 30 kJ/mol of that top, ωB97M-V at 25 °C settles it for all methods. Every method's barrier is along the path that is lowest by ωB97M-V, which needn't be its own lowest. Rates are Eyring's, with no tunnelling or recrossing. The continuum is that of pure water at 25 °C at every temperature, which is a rough stand-in for a hot or concentrated bath, and its own entropy is counted in the energy. Bringing molecules together costs a gas's entropy here, so a barrier from the separate reactants probably grows too fast with temperature, by roughly 15 kJ/mol in 100 K, and these rates give no reliable activation energy. One sort of minimum off the path doesn't count towards the barrier: one with another of the molecules on its centre, if breaking the named bond from there was found to be clearly easier than returning to the path."}, "known_errors": "These calculations missed their check against measurements, in every method. On 31 measured rates of molecules in water, ωB97M-V's barriers are 13 kJ/mol (17%) off on average, which is over a hundredfold in rate. It orders 49 of 53 clearly different pairs of molecules' rates rightly, but its differences are about as far off as the measured ones are large. Against 19 etch rates of Si, Ge and their compounds, each taken as one site's barrier, it's 27 kJ/mol (30%) off, and orders only 16 of 21 clear pairs rightly, so it doesn't predict selectivities. Its 22 activation energies are 30 kJ/mol (51%) too low on average. No molecule tested an oxidation, fluoride's attack on Si, or any bond of Si or Ge but Si–O, and nothing tested HfO₂, ZrO₂, a low-k film or any III–V compound but AlN. In our oxidations by peroxides, ωB97M-V is on average 14 kJ/mol (about 12% of the barrier) above CCSD(T) at 100 highest saddles whose O–O is over 1.7 Å, by up to 49, but on average level with it at 292 shorter ones. So a barrier with a long O–O is probably too high, and its choice between two mechanisms with unlike O–O lengths is unreliable. The products' complex is the lowest oxidised form that was found, which may lie further steps beyond the last saddle. In our own tests, three new searches in place of the one, with an earlier and less thorough way of following them up, moved 102 barriers by 4 kJ/mol (6%) on average, 13 of them by over 10, and by at most 26. Converging and vibrating the structures again in a triple-zeta basis on every atom moved 21 smaller cases' barriers by 1.2 kJ/mol (1.4%) on average, and by at most 4. The forces leave out the grid's response. Adding it, on a finer grid, moved 34 structures' free energies by 0.3 kJ/mol on average (0.4% of a typical barrier), and by at most 3.", "separate_reactants": {"about": "The zero of every level is the cluster alone at 1 mol/L, and the etchant together with its waters at 1 mol/L, each in the continuum. That leaves out the coming together of HF and H₂O₂ from a dilute bath, whose free energy is +10 kJ/mol by ωB97M-V at 1 mol/L, from three waters round each.", "cluster": {"centre": "Si2", "centre's_charge": 0.96, "centre's_neighbours": [{"atoms": "Si2–B1", "group": "BH₃, which leaves", "length_ang": 1.992, "bond_order": 1.02, "charge": -0.78}, {"atoms": "Si2–O3", "group": "OH", "length_ang": 1.71, "bond_order": 0.7, "charge": -0.94, "hydrogen_bonds_accepted": 0, "angle_from_the_leaving_atom": 115}, {"atoms": "Si2–H7", "group": "H", "length_ang": 1.504, "bond_order": 0.9, "charge": -0.21, "angle_from_the_leaving_atom": 117}, {"atoms": "Si2–H8", "group": "H", "length_ang": 1.509, "bond_order": 0.88, "charge": -0.23, "angle_from_the_leaving_atom": 115}], "highest_filled_eV": -8.628, "lowest_empty_eV": 1.025}, "etchant_with_its_waters": {"molecules": "H₂O₂ + HF + 3 H₂O", "highest_filled_eV": -10.851}}, "mechanism": "oxidation in one step", "lowest_path_found": [{"point": "the reactants' complex", "molecules": "BSiH₆O⁻ + H₂O₂ + HF + 3 H₂O", "free_energy_at_25_C_kJ_per_mol": {"ωB97M-V": 14.3, "PBE0-D3(BJ)": 8.0, "r²SCAN-D4": 8.5, "LC-ωPBE-D3(BJ)": 13.1, "CCSD(T)": 15.9, "ωB97M-V in C-PCM": 8.4}, "energy_without_thermal_terms_by_ωB97M-V_kJ_per_mol": -38.1, "centre": "Si2", "centre's_charge": 0.93, "centre's_neighbours": [{"atoms": "Si2–B3", "group": "BH₃, which leaves", "length_ang": 1.991, "bond_order": 1.03, "charge": -0.74}, {"atoms": "Si2–O1", "group": "OH", "length_ang": 1.727, "bond_order": 0.65, "charge": -0.83, "hydrogen_bonds_accepted": 1, "angle_from_the_leaving_atom": 116}, {"atoms": "Si2–H11", "group": "H", "length_ang": 1.501, "bond_order": 0.9, "charge": -0.2, "angle_from_the_leaving_atom": 115}, {"atoms": "Si2–H12", "group": "H", "length_ang": 1.5, "bond_order": 0.91, "charge": -0.2, "angle_from_the_leaving_atom": 116}]}, {"point": "saddle 1", "what": "Between the two ends of its descents, Si2–O5 forms, B3–O5 forms, Si2–B3 breaks, O4–O5 breaks and H17 moves from O5 to O4.", "unstable_mode_per_cm": "594i", "that_mode_mostly_changes": ["O4–O5", "Si2–O5", "B3–O5"], "free_energy_at_25_C_kJ_per_mol": {"ωB97M-V": 133.8, "PBE0-D3(BJ)": 109.0, "r²SCAN-D4": 67.1, "LC-ωPBE-D3(BJ)": 160.5, "CCSD(T)": 110.4, "ωB97M-V in C-PCM": 124.5}, "energy_without_thermal_terms_by_ωB97M-V_kJ_per_mol": 79.8, "centre": "Si2", "centre's_charge": 1.0, "centre's_neighbours": [{"atoms": "Si2–B3", "group": "BH₃, which leaves", "length_ang": 2.087, "bond_order": 0.8, "charge": -0.61}, {"atoms": "Si2–O1", "group": "OH", "length_ang": 1.719, "bond_order": 0.64, "charge": -0.83, "hydrogen_bonds_accepted": 1, "angle_from_the_leaving_atom": 128}, {"atoms": "Si2–O5", "group": "OH(O)", "length_ang": 2.107, "bond_order": 0.28, "charge": -0.44, "hydrogen_bonds_accepted": 0, "angle_from_the_leaving_atom": 74}, {"atoms": "Si2–H11", "group": "H", "length_ang": 1.496, "bond_order": 0.87, "charge": -0.23, "angle_from_the_leaving_atom": 117}, {"atoms": "Si2–H12", "group": "H", "length_ang": 1.508, "bond_order": 0.84, "charge": -0.23, "angle_from_the_leaving_atom": 98}], "other_changing_bonds": [{"atoms": "B3–O5", "length_ang": 2.514, "bond_order": 0.14}, {"atoms": "O4–O5", "length_ang": 1.722, "bond_order": 0.71}, {"atoms": "O4–H17", "length_ang": 2.103, "bond_order": 0}]}, {"point": "the products' complex", "molecules": "SiH₄O₂ + BH₅O + F⁻ + 3 H₂O", "free_energy_at_25_C_kJ_per_mol": {"ωB97M-V": -474.6, "PBE0-D3(BJ)": -461.7, "r²SCAN-D4": -473.2, "LC-ωPBE-D3(BJ)": -468.5, "CCSD(T)": -483.6, "ωB97M-V in C-PCM": -482.3}, "energy_without_thermal_terms_by_ωB97M-V_kJ_per_mol": -541.0, "centre": "Si2", "centre's_charge": 1.39, "centre's_neighbours": [{"atoms": "Si2–B3", "group": "BH₃(O), which leaves", "length_ang": 4.121, "bond_order": 0, "charge": -0.08}, {"atoms": "Si2–O1", "group": "OH", "length_ang": 1.658, "bond_order": 0.74, "charge": -0.88, "hydrogen_bonds_accepted": 1}, {"atoms": "Si2–O7", "group": "OH", "length_ang": 1.633, "bond_order": 0.8, "charge": -0.96, "hydrogen_bonds_accepted": 0}, {"atoms": "Si2–H11", "group": "H", "length_ang": 1.482, "bond_order": 0.87, "charge": -0.21}, {"atoms": "Si2–H12", "group": "H", "length_ang": 1.482, "bond_order": 0.87, "charge": -0.21}]}], "barrier": {"at_25_C_kJ_per_mol": {"ωB97M-V": 133.8, "PBE0-D3(BJ)": 109.0, "r²SCAN-D4": 67.1, "LC-ωPBE-D3(BJ)": 160.5, "CCSD(T)": 110.4, "ωB97M-V in C-PCM": 124.5}, "range_over_the_methods_kJ_per_mol": 93.4, "that_range_as_percent_of_ωB97M-V's_barrier": 70, "by_ωB97M-V_it_runs": "from the separate reactants to saddle 1", "its_parts_by_ωB97M-V_kJ_per_mol": {"energy_in_a_vacuum": -26.4, "the_continuum": 106.3, "zero_point_energy": 3.9, "thermal_enthalpy": -0.7, "minus_T_times_entropy": 50.7}, "the_same_rise_by_the_structures'_B3LYP-D4_kJ_per_mol": 100.3}, "rates": [{"celsius": 25, "barrier_by_ωB97M-V_kJ_per_mol": 133.8, "log10_of_the_rate_per_second_with_1_mol_per_L_of_etchant_with_its_parts_together": {"ωB97M-V": -10.6, "PBE0-D3(BJ)": -6.3, "r²SCAN-D4": 1.0, "LC-ωPBE-D3(BJ)": -15.3, "CCSD(T)": -6.6, "ωB97M-V in C-PCM": -9.0}}, {"celsius": 80, "barrier_by_ωB97M-V_kJ_per_mol": 143.2, "log10_of_the_rate_per_second_with_1_mol_per_L_of_etchant_with_its_parts_together": {"ωB97M-V": -8.3, "PBE0-D3(BJ)": -4.7, "r²SCAN-D4": 1.5, "LC-ωPBE-D3(BJ)": -12.3, "CCSD(T)": -4.9, "ωB97M-V in C-PCM": -6.9}}], "other_minima": [{"point": "intermediate 1", "what": "an adduct", "molecules": "BSiH₇OF⁻ + H₂O₂ + 3 H₂O", "free_energy_at_25_C_kJ_per_mol": {"ωB97M-V": -24.6, "PBE0-D3(BJ)": -16.2, "r²SCAN-D4": -29.2, "LC-ωPBE-D3(BJ)": -20.5, "CCSD(T)": -26.2, "ωB97M-V in C-PCM": -31.0}, "energy_without_thermal_terms_by_ωB97M-V_kJ_per_mol": -90.6, "centre": "Si2", "centre's_charge": 1.3, "centre's_neighbours": [{"atoms": "Si2–B3", "group": "BH₄, which leaves", "length_ang": 2.255, "bond_order": 0.33, "charge": -0.36}, {"atoms": "Si2–O1", "group": "OH", "length_ang": 1.726, "bond_order": 0.62, "charge": -0.85, "hydrogen_bonds_accepted": 2, "angle_from_the_leaving_atom": 126}, {"atoms": "Si2–F6", "group": "F", "length_ang": 1.721, "bond_order": 0.45, "charge": -0.62, "hydrogen_bonds_accepted": 1, "angle_from_the_leaving_atom": 84}, {"atoms": "Si2–H11", "group": "H", "length_ang": 1.493, "bond_order": 0.84, "charge": -0.23, "angle_from_the_leaving_atom": 123}, {"atoms": "Si2–H12", "group": "H", "length_ang": 1.506, "bond_order": 0.8, "charge": -0.26, "angle_from_the_leaving_atom": 84}]}], "ways_into_side_wells": [{"from": "the reactants' complex", "to": "an intermediate with the bond whole", "point": "saddle 2", "what": "Between the two ends of its descents, H18 moves from F6 to O8 and H21 moves from O8 to B3.", "unstable_mode_per_cm": "657i", "that_mode_mostly_changes": ["O8–H21", "B3–H21"], "free_energy_at_25_C_kJ_per_mol": {"ωB97M-V": 96.0, "PBE0-D3(BJ)": 84.9, "r²SCAN-D4": 74.6, "LC-ωPBE-D3(BJ)": 90.5, "CCSD(T)": 100.9, "ωB97M-V in C-PCM": 90.3}, "energy_without_thermal_terms_by_ωB97M-V_kJ_per_mol": 40.3, "centre": "Si2", "centre's_charge": 0.98, "centre's_neighbours": [{"atoms": "Si2–B3", "group": "BH₃, which leaves", "length_ang": 2.001, "bond_order": 0.97, "charge": -0.6}, {"atoms": "Si2–O1", "group": "OH", "length_ang": 1.684, "bond_order": 0.73, "charge": -0.91, "hydrogen_bonds_accepted": 1, "angle_from_the_leaving_atom": 115}, {"atoms": "Si2–H11", "group": "H", "length_ang": 1.497, "bond_order": 0.9, "charge": -0.19, "angle_from_the_leaving_atom": 108}, {"atoms": "Si2–H12", "group": "H", "length_ang": 1.495, "bond_order": 0.9, "charge": -0.2, "angle_from_the_leaving_atom": 116}], "other_changing_bonds": [{"atoms": "B3–H21", "length_ang": 1.588, "bond_order": 0.29}, {"atoms": "O8–H21", "length_ang": 1.446, "bond_order": 0.24}]}], "net_reaction": {"about": "That bond's reaction with the neutral reagent, between separate molecules in the continuum with no explicit water, each at 1 mol/L but for water, which is pure. The path's own products may differ from these, as by taking up water. Against eight measured equilibria, ωB97M-V's net reactions are 28 kJ/mol (109%) too favourable for the four in which HF replaces a borate's OH, and 6 (47%) off on average for the rest.", "smiles": "OO + [BH3-][SiH2]O >> O + [BH3-]O[SiH2]O", "free_energy_at_25_C_kJ_per_mol": {"ωB97M-V": -477.3, "PBE0-D3(BJ)": -457.5, "r²SCAN-D4": -468.5, "LC-ωPBE-D3(BJ)": -468.9, "CCSD(T)": -489.1, "ωB97M-V in C-PCM": -475.6}, "energy_without_thermal_terms_by_ωB97M-V_kJ_per_mol": -498.0}, "other_saddles_or_held_points": {"about": "These are the structures' own B3LYP-D4 energies, with no thermal terms, above the reactants' complex. None is on the paths above.", "list": [{"between": ["intermediate 1", "a side reaction's product"], "is_a_saddle": true, "energy_kJ_per_mol": -18.1, "changing_bonds_ang": ["Si–B 2.55"]}, {"between": ["intermediate 1", "an intermediate with the bond whole"], "is_a_saddle": true, "energy_kJ_per_mol": 21.2, "changing_bonds_ang": ["Si–F 2.54"]}, {"between": ["the products' complex", "a side reaction's product"], "is_a_saddle": true, "energy_kJ_per_mol": 85.0, "changing_bonds_ang": ["O–Si 2.39", "Si–B 2.07", "B–O 2.60", "O–O 1.72", "O–H 1.34", "F–H 1.05"]}]}, "starts_in_the_search": 9319, "doubts": ["Some of these results are doubtful; see the notes after them."], "series": ["SiH₂(OH) bound to a dopant, in which what changes is the group that leaves", "SiH₂(OH)–BH₃⁻ with each etchant"], "structures_ang": {"the separate cluster": ["B 1.036 -0.661 -0.185", "Si -0.645 0.398 -0.329", "O -1.423 0.702 1.164", "H 1.518 -0.784 -1.320", "H 0.787 -1.776 0.290", "H 1.832 -0.053 0.545", "H -1.763 -0.203 -1.136", "H -0.500 1.759 -0.964", "H -0.841 0.617 1.934"], "the reactants' complex": ["O 1.353 -0.763 0.552", "Si 1.688 0.923 0.386", "B 0.156 2.152 0.714", "O -1.852 -2.065 0.253", "O -1.064 -1.603 1.367", "F 2.128 -2.332 -1.065", "O 0.728 -1.138 -3.105", "O -2.349 0.583 2.154", "O -1.367 -0.210 -1.590", "H 1.800 -1.659 -0.337", "H 2.870 1.125 1.288", "H 2.294 0.978 -0.985", "H -0.803 1.916 -0.026", "H 0.579 3.289 0.482", "H -0.185 2.087 1.900", "H -1.651 -1.389 -0.462", "H -1.590 -0.826 1.722", "H 0.443 -1.031 0.855", "H 1.298 -1.598 -2.452", "H 1.281 -0.422 -3.453", "H -1.644 1.226 1.917", "H -2.448 0.667 3.116", "H -0.592 -0.484 -2.141", "H -1.073 0.575 -1.089"], "saddle 1": ["O 0.124 1.237 -0.696", "Si 0.803 1.245 0.884", "B -0.049 1.946 2.655", "O -1.440 -1.609 0.933", "O -0.768 -0.079 1.350", "F 1.517 0.922 -2.636", "O 0.370 -1.701 -2.681", "O 0.924 -2.506 -0.085", "O -1.820 -0.499 -1.571", "H 0.941 1.095 -1.807", "H 1.780 0.118 0.989", "H 1.712 2.418 0.616", "H -0.794 1.321 3.398", "H -0.513 3.023 2.302", "H 1.088 2.015 3.132", "H -1.799 -1.295 0.072", "H -0.918 -0.111 2.315", "H -0.658 0.661 -0.882", "H 0.639 -2.026 -1.786", "H 0.883 -0.880 -2.804", "H 0.068 -2.227 0.335", "H 1.574 -1.873 0.261", "H -1.144 -0.977 -2.117", "H -2.521 -0.218 -2.177"], "the products' complex": ["O -0.625 -1.706 -0.630", "Si 0.718 -2.451 -1.255", "B -0.720 1.366 -1.842", "O 0.232 2.044 -0.820", "O -0.871 2.652 1.497", "F 2.002 0.608 0.146", "O 2.015 -1.460 -1.302", "O 0.621 0.588 2.428", "O -1.082 -1.587 2.094", "H -0.889 -0.824 -0.983", "H 0.473 -2.914 -2.641", "H 0.925 -3.610 -0.356", "H -1.503 0.624 -1.233", "H -1.362 2.252 -2.402", "H -0.021 0.735 -2.627", "H -0.254 2.362 0.000", "H -1.811 2.419 1.539", "H 1.187 0.540 1.618", "H 0.981 1.435 -0.464", "H 2.045 -0.655 -0.692", "H -0.393 1.900 1.944", "H 0.042 -0.207 2.374", "H -0.762 -2.414 2.485", "H -0.947 -1.696 1.123"], "intermediate 1": ["O 0.361 0.708 1.137", "Si -1.350 0.483 1.141", "B -2.448 -1.361 1.836", "O 2.943 -0.705 -2.111", "O 1.895 -1.229 -2.957", "F -1.202 -0.372 -0.346", "O 1.415 2.337 -0.842", "O 0.045 0.674 -2.577", "O 2.034 -1.315 0.342", "H 0.694 1.037 1.986", "H -2.028 1.629 0.465", "H -1.523 0.923 2.570", "H -1.204 -1.241 1.844", "H -2.736 -2.303 1.120", "H -2.819 -1.377 2.994", "H 2.628 -0.954 -1.196", "H 1.188 -0.524 -2.883", "H -2.952 -0.340 1.300", "H 1.059 1.806 -0.091", "H 1.035 3.220 -0.725", "H 0.555 1.364 -2.089", "H -0.498 0.271 -1.869", "H 1.505 -2.127 0.328", "H 1.404 -0.605 0.622"], "saddle 2": ["O 1.563 1.153 0.340", "Si 1.218 0.201 1.685", "B -0.574 0.511 2.520", "O -0.229 -3.173 -2.123", "O 0.465 -2.540 -1.029", "F -1.312 0.734 -1.939", "O -0.484 2.706 -0.495", "O -1.537 -0.860 0.034", "O 1.139 -0.215 -2.055", "H 0.860 1.807 0.084", "H 2.271 0.502 2.706", "H 1.509 -1.200 1.254", "H -0.661 1.694 2.810", "H -0.732 -0.245 3.465", "H -1.694 0.452 1.895", "H 0.427 -3.816 -2.447", "H 1.475 0.247 -1.254", "H -1.493 -0.223 -0.751", "H 0.799 -1.682 -1.450", "H -0.849 2.002 -1.106", "H -1.281 -0.095 1.233", "H -0.868 -1.551 -0.173", "H 0.216 0.149 -2.135", "H -0.228 3.442 -1.070"]}, "notes_on_the_results": {"doubts": ["A side branch leads to intermediate 1, with another of the molecules bound to the centre. By a scan on the learned potential, with ωB97M-V's energy at its top, breaking the named bond from there, or one like it, is easier than returning to the path. That rival reaction may well be the main one, and the barrier leaves its branch out.", "The structures' own method gives a barrier 33 kJ/mol lower, so ωB97M-V's own saddle may lie elsewhere."]}, "run_times": ["search by a learned potential (OrbMol-v2) plus a model of solvation, 2 runs (24 atoms): 204 to 854 s each on 32 vCPUs (AMD EPYC).", "convergence of saddles, with the descents to their ends, by B3LYP-D4 in C-PCM water, in PySCF, 10 runs (24 atoms): 38 to 953 s each on 8 vCPUs (AMD EPYC, Intel Xeon).", "relaxation of the lowest candidates by B3LYP-D4 in C-PCM water, in PySCF, 3 runs (24 atoms): 278 to 340 s each on 8 vCPUs (AMD EPYC, Intel Xeon).", "vibrations by B3LYP-D4 in C-PCM water, in PySCF, 5 runs (24 atoms): 430 to 744 s each on 16 vCPUs (AMD EPYC, Intel Xeon).", "def2-TZVPD single points in PySCF, in four functionals in SMD water, and in ωB97M-V also in C-PCM and a vacuum, 11 runs (3 to 24 atoms): 18 to 663 s each on 4 vCPUs (AMD EPYC, Intel Xeon).", "search by a learned potential (OrbMol-v2) plus a model of solvation, 4 runs (3 to 10 atoms): 10 to 190 s each on 4 vCPUs (AMD EPYC, Intel Xeon).", "relaxation of the lowest candidates by B3LYP-D4 in C-PCM water, in PySCF, 6 runs (3 to 15 atoms): 17 to 161 s each on 4 vCPUs (AMD EPYC).", "vibrations by B3LYP-D4 in C-PCM water, in PySCF, 6 runs (3 to 15 atoms): 7 to 336 s each on 4 vCPUs (AMD EPYC).", "search by a learned potential (OrbMol-v2) plus a model of solvation, 2 runs (15 atoms): 148 to 381 s each on 16 vCPUs (AMD EPYC)."]}